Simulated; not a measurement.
{"formula": "Nb3Sb2Te5", "space_group": "I-43m", "property": "point defect", "of": {"defect": "Sb vacancy"}, "method": {"name": "r²SCAN supercell at one k-point, searched from several starting structures in PBEsol, corrected for its size, and set against HSE06's band edges", "program": "VASP 6.6.1, with our DFT code for the band edges and the permittivity, and pydefect 0.10.1 for the correction", "known_error": "This sort of defect wasn't checked systematically, but donors' levels deeper than 0.1 eV were 0.4 eV from measured ones on average, and anion vacancies' 0.6 eV; formation energies were 0.5 eV off for Schottky and Frenkel pairs, nearly all in halides, and a like calculation of neutral oxygen vacancies was 0.8 eV off."}, "caution": "Some of these results are doubtful; see the notes after them.", "values": {"host_band_gap_eV": 1.25, "stable_charges": [1, 0, -1, -2], "transition_levels": [{"charges": "+1/0", "above_valence_band_eV": 0.6, "below_conduction_band_eV": 0.64}, {"charges": "0/-1", "above_valence_band_eV": 0.68, "below_conduction_band_eV": 0.57}, {"charges": "-1/-2", "above_valence_band_eV": 0.87, "below_conduction_band_eV": 0.38}], "formation_energy_with_fermi_level_at_valence_band_top_eV": {"+2": 1.54, "+1": 1.46, "0": 2.07, "-1": 2.74, "-2": 3.61, "-3": 4.93}, "formation_energy_with_fermi_level_in_mid_gap_eV": 2.07, "growth_for_these_energies": {"favours_the_defect": "most", "chemical_potentials_from_elements_at_0_K_eV": {"Sb": 0.0}, "in_equilibrium_with": ["the phases into which the crystal would decompose, in its place", "solid NbSb₂ from the Materials Project", "solid Nb₃SbTe₆ (structure by analogy)"]}, "unpaired_electrons": {"+1": 0, "0": 1, "-1": 0, "-2": 1}, "capture_of_a_carrier": {"charge_before": 1, "captures": "electron", "zero_phonon_line_eV": 0.64, "relaxation_energy_eV": 0.09, "mean_phonon_energy_meV": 15, "huang_rhys_factor": 5.7, "classical_barrier_to_nonradiative_capture_eV": 0.89, "emission_peak_if_radiative_eV": 0.56, "emission_width_at_300_K_eV": 0.16}}, "structure": {"cell": {"a": 9.892}, "sites": [["Nb", "12e", 0.3429, 0, 0], ["Sb", "8c", 0.1659, 0.1659, 0.1659], ["Te", "8c", 0.3368, 0.3368, 0.3368], ["Te", "12d", 0.25, 0.5, 0]], "relaxed_in": "r²SCAN", "starting_structure": "a calculated one from the Materials Project"}, "ground_state": {"method": "r²SCAN", "program": "our DFT code", "energy_above_hull_meV_per_atom": 6, "magnetic_order": "none"}, "notes_on_the_results": {"notes": ["Charges from +3 to −3 were calculated, in a supercell of 60 atoms whose images lie 9.9 Å apart. There, at one mean-value k-point, away from Γ, VASP relaxed 20 defect structures with PBEsol, and then, with r²SCAN, the best at each charge that the defect held. A relaxation stops, often at its first step in the second functional, once it is predicted to gain under 4 meV more in the first or 8 meV in the second, and that gain is counted. One that runs out of steps may have up to 50 meV left. The size correction (after Kumagai and Oba) uses a static permittivity of 24.", "Aligned by the mean electrostatic potential, HSE06's valence-band top lies 0.21 eV below r²SCAN's, and its conduction-band bottom 0.01 eV below r²SCAN's, whose gap is 1.05 eV with the supercell's settings. These values leave out spin–orbit coupling, which narrows the ground state's gap by 0.08 eV. Unless it is said below, a deep level stays put while those edges move, so its depth changes by that edge's shift.", "At a charge of +1, its 3 nearest Nb (at first 2.91 Å away) move about 0.05 Å outwards, and its 4 nearest Te (at first 2.93 to 3.26 Å away) move by up to 0.3 Å outwards and 0.1 Å inwards. At a charge of 0, with one unpaired electron and 71% of the atoms' spin on five Nb and one Te, its 3 nearest Nb (at first 2.91 Å away) move about 0.05 Å outwards, and its 4 nearest Te (at first 2.93 to 3.26 Å away) move about 0.05 Å inwards. At a charge of −1, its 3 nearest Nb (at first 2.91 Å away) move about 0.05 Å outwards, and its 4 nearest Te (at first 2.93 to 3.26 Å away) move about 0.1 Å inwards. At a charge of −2, with one unpaired electron and 77% of the atoms' spin on three Nb, its 3 nearest Nb (at first 2.91 Å away) move about 0.1 Å outwards, and its 4 nearest Te (at first 2.93 to 3.26 Å away) move about 0.15 Å inwards.", "These energies put the crystal 6 meV per atom above its competing phases of other formulas, which is within the functional's error, so it is taken as level with them, which narrows the chemical potentials' range or fixes them.", "At a charge of +1 the defect can capture an electron from the conduction-band bottom, which frees 0.64 eV. The atoms then move, by 2.5 amu^½ Å in mass-weighted distance, and give 0.09 eV to phonons, so the emission peaks at 0.56 eV. By the forces that set off that motion, the phonons' mean energy is 15 meV, and so the Huang–Rhys factor is 5.7. That makes the band 0.09 eV wide at half its height in the cold, and 0.16 eV at 300 K. The two states' parabolas cross 0.89 eV up, which is the classical barrier to capture without light. Any error in HSE06's gap passes into these energies. Stiff modes rule the phonons' mean energy, so the Huang–Rhys factor is a lower bound. In our tests in GaN, this method's emission peaks were 0.15 to 0.9 eV too low.", "These numbers aren't settled, and are only for information. With the Fermi level at the valence-band top, the formation energy came out at 1.49 eV at a charge of +3.", "At a charge of +2 and −3, where it isn't stable, the last carriers may be the band's own, which only so small a cell holds near the defect. The charges 0 and −1 are stable by 0.10 eV at most, which is within this method's error, so they may not all be stable.", "The remaining notes are on the crystal's structure and ground state.", "Without spin–orbit coupling, a narrow gap in r²SCAN of a compound of Sb, Te, Hg or Tl can be too wide as well as too narrow."]}, "run_times": {"this_property": ["Our DFT code, HSE06 single point with band energies (20 atoms, 32 k-points, bands at 4 k-points): 3.6 min on 16 vCPUs (AMD EPYC).", "Our DFT code, r²SCAN single point with band energies (20 atoms, 4×4×4 k-mesh, bands at 4 k-points): 28 s on 4 vCPUs (AMD EPYC).", "Our DFT code, r²SCAN DFPT Γ-point phonons, permittivity and Born charges with their ground state (20 atoms, 4×4×4 k-mesh, further k-points of its own for the field's response): 3.5 min on 16 vCPUs (AMD EPYC).", "pydefect, finite-size charge corrections, 23 runs: 2 to 3 s each on 4 vCPUs (AMD EPYC), summing to 61 s.", "Its runs, timed or not, include those on the perfect crystal, and any on an element, but not those behind its hull of competing phases."]}}